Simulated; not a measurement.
{"fragment": "CH2CH2I", "formula": "C2H4I", "covered_by": "O*, 12 in the cell, or 10.7 a nm²", "face": "Mo(110)", "about": "Part of a network of reactions for the thermal atomic layer deposition of Mo on itself. The slab was cut from the crystal at rev-vdW-DF2's lattice (a = 3.149 Å), and is 6.7 Å thick, with its lowest 50% of atoms held. In rev-vdW-DF2's tests of this slab with Cl, CO and an adatom, a finer k-mesh than the energies' moved an energy of adsorption by up to 0.03 eV (1.5%), a wider cell (where the site was the same) by 0.02 eV (0.8%), and more held layers by 0.02 eV (0.9%), where the percentages are of those energies' mean size. ", "method": "Plane-wave PAW DFT in our DFT code. rev-vdW-DF2 made the structures and vibrations, from starts that learned potentials proposed, and r²SCAN+rVV10, optB88-vdW and RPBE are single points on those structures. optB88-vdW is close kin to rev-vdW-DF2, so their agreement shows little. RPBE has no dispersion, so it binds large fragments too weakly, to the slab and to each other. A star marks what is adsorbed. Energies are electronic, with no zero-point energy unless they say so. PET-MAD ran with D3 dispersion. The slab is Mo64, with its lowest 32 atoms held, in a cell of 1.12 nm² by 25 Å, with a dipole correction. Its k-mesh is 2×2 shifted for structures and 3×3 for energies, which are extrapolated from a Gaussian smearing of 0.2 eV. Each energy had a search for lower electronic states. rev-vdW-DF2's also tested for a magnet, and the other methods have spin only where it found one. In a bond or a structure the slab's atoms are marked (s) and the layer's (l), and z is from the slab's highest atom under the layer alone. Atoms count as bonded within 1.22 times the sum of their covalent radii plus 0.1 Å, and hollows of different stacking aren't told apart. Wavenumbers are with the slab held still, so by the reduced mass the stretch of a bond to one of its atoms is too low, by up to about half where that atom is much the lighter. The layer is held still too, so the stretch of a heavy atom's bond to one of its light atoms can be several times too low. The layer's copies are spectators, and whatever the equation names is added to them. Every structure has that same count, which stay whole on the slab but are arranged anew, and its energy is taken against the layer alone, as its own search arranged it, which needn't be the lowest way. What is added can squeeze the spectators into the rest of a small cell, which can cost more than on a wide face at this coverage. Only a metal atom that is added, bare or in a complex, may bond to spectators, and not if one of its ligands is their like. Any other bond to one counts as another species, and so as another step. Whether such a layer would form, or last at a process's temperature, isn't tested here.", "the_layer_alone_in_rev-vdW-DF2": {"copies_by_their_bonds": {"O to 3 Mo": 11, "O to 4 Mo": 1}}, "known_errors": ["Against 9 binding energies of H, O and small molecules on Ru, Rh and Ir, derived from measurements, the mean absolute error was 0.33 eV (29% of the mean size) in rev-vdW-DF2, 0.49 (43%) in r²SCAN+rVV10, 0.33 (29%) in optB88-vdW and 0.29 (25%) in RPBE. In rev-vdW-DF2, all of them were too strong. RPBE's error is mostly that of NH₃ and two alkanes, which it binds too weakly or not at all. In rev-vdW-DF2, 7 differences between them of over 0.2 eV (0.61 on average) were 25% off, and 100% had the right sign. So rev-vdW-DF2 missed our pass mark (0.2 eV and 25%, with differences under 50% off and 85% right in sign). Trends between faces are barely tested. No measured case had a halogen, a precursor or a large ligand, or was on Mo or a compound.", "That check is of clean faces. Among spectators only two values were checked, water's binding among O on Ru and CO's barrier to burning among O on Rh (with 0.44 of a layer, against the measured 0.5), and the mean absolute error was 0.18 eV (20% of the mean size) in rev-vdW-DF2, 0.33 (37%) in r²SCAN+rVV10, 0.18 (21%) in optB88-vdW and 0.27 (30%) in RPBE. These are too few for a pass.", "A lower arrangement may exist. A fragment that is no step's reactant has seldom had such a start.", "Of 161 random states and tops on covered faces, a search twice as long from another seed found one lower by over 0.1 eV for 29 (18%), by 1.12 eV at most, and only a higher one for 25. It found one for 1 of the 2 that had none.", "In 14 random cases with no spin in the narrower cells, VASP's r²SCAN+rVV10 gave the saddles' heights over their two ends within 0.008 eV of this program's on average (1.0% of their mean size), and 0.04 eV at worst."], "search": "The learned potential PET-MAD relaxed 72 starts, and then 32 changes to the lowest. Some were set aside, as it bonded to a spectator (18 starts); it broke up (5 starts). Another learned potential relaxed the lowest again. DFT relaxed 5 of the proposed structures.", "reaction": "2 CH4(g) + HI(g) → CH2CH2I* + 2.5 H2(g)", "its_energy_eV": {"covered": {"rev-vdW-DF2": 0.84, "r²SCAN+rVV10": 0.89, "optB88-vdW": 0.81, "RPBE": 2.34, "range": "1.53 eV, 125% of their mean size (0.08 eV without RPBE)", "signs": "agree"}, "clean": {"rev-vdW-DF2": 0.86, "r²SCAN+rVV10": 0.93, "optB88-vdW": 0.85, "RPBE": 1.88}}, "rise_from_the_clean_face_eV": {"rev-vdW-DF2": -0.02, "r²SCAN+rVV10": -0.04, "optB88-vdW": -0.04, "RPBE": 0.46, "range": "0.50 eV, 357% of their mean size (0.02 eV without RPBE)", "signs": "differ, but only by RPBE's"}, "in_rev-vdW-DF2": {"bonded": "C to 2 Mo; I to 2 Mo", "bonded_on_the_clean_face": "C to 3 Mo; H to 1 Mo (×2)", "bonds_to_the_slab_Å": {"C1–Mo(s)": [2.27, 2.69], "I7–Mo(s)": [2.85, 3.37]}, "own_bonds_Å": {"C1–H2": 1.12, "C1–H3": 1.11, "C1–C4": 1.51, "C4–H5": 1.1, "C4–H6": 1.1, "C4–I7": 2.21}, "bader_charge_e": -0.14, "bader_charges_e": {"C1": -0.38, "H2": 0.02, "H3": 0.07, "C4": -0.12, "H5": 0.1, "H6": 0.05, "I7": 0.12}, "work_function_eV": {"the_layer_alone": 5.94, "with_it": 5.12}, "wavenumbers_cm-1": "35 69 95 139 226 297 330 421 531 787 990 1010 1077 1169 1210 1315 1410 2797 2895 2968 3050", "to_the_nearest_spectators_Å": ["H3–O(l) 2.21", "H2–O(l) 2.59", "I7–O(l) 2.98"], "structure_Å": "C1 0.00 0.00 1.96; H2 -0.84 0.70 2.19; H3 0.90 0.58 2.26; C4 -0.03 -1.16 2.92; H5 0.82 -1.84 2.83; H6 -0.16 -0.85 3.97; I7 -1.77 -2.49 2.65; Mo(s) -0.87 0.19 -0.12; Mo(s) 1.74 0.27 -0.07; Mo(s) -2.73 -2.46 -0.03; Mo(s) -0.08 -2.38 -0.26; O(l) 2.21 1.92 1.08; O(l) -2.97 1.62 1.03; O(l) -4.17 -3.38 1.13"}, "doubts": ["Some of these results are doubtful; see the notes after them."], "notes_on_the_results": {"doubts": ["In rev-vdW-DF2 4 of 5 starts of CH2CH2I* on the clean face didn't stay as they were. The lowest of those became C2H4* + I*, 3.02 eV below the given state, which may be short-lived."]}, "run_times": ["a search for a fragment's layers with the learned potential PET-MAD (89 atoms): 1,288 s on 16 vCPUs (AMD EPYC).", "anneals by molecular dynamics, and relaxations with a learned potential, and not DFT (76 atoms): 125 s on one shared H100.", "relaxations with a learned potential, and not DFT, 2 runs (76 to 83 atoms): 1 to 2 s each on one shared H100.", "rev-vdW-DF2 relaxation of a slab in our DFT code, 10 runs (76 to 83 atoms): 40 to 302 s each on 16 vCPUs (AMD EPYC, Intel Xeon).", "rev-vdW-DF2 single point on a slab in our DFT code, with a search for lower electronic states, 5 runs (76 to 83 atoms): 20 to 1,309 s each on 16 vCPUs (AMD EPYC, Intel Xeon).", "a search for a fragment's poses with the learned potential PET-MAD (71 atoms): 497 s on 16 vCPUs (AMD EPYC).", "a search for a fragment's poses among spectators with the learned potential PET-MAD (83 atoms): 293 s on 16 vCPUs (AMD EPYC).", "r²SCAN+rVV10 single point on a slab in our DFT code, with a search for lower electronic states, 2 runs (76 to 83 atoms): 150 to 549 s each on 16 vCPUs (AMD EPYC, Intel Xeon).", "optB88-vdW single point on a slab in our DFT code, with a search for lower electronic states, 2 runs (76 to 83 atoms): 68 to 93 s each on 16 vCPUs (AMD EPYC, Intel Xeon).", "RPBE single point on a slab in our DFT code, with a search for lower electronic states, 2 runs (76 to 83 atoms): 35 to 87 s each on 16 vCPUs (AMD EPYC, Intel Xeon).", "rev-vdW-DF2 force constants of an adsorbate by finite differences in our DFT code, 2 runs (83 atoms): 431 to 442 s each on 16 vCPUs (AMD EPYC)."]}